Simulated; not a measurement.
{"formula": "CeRh6Ge4", "space_group": "P-6m2", "property": "magnetic ground state among collinear orders", "method": {"name": "r²SCAN", "program": "dft", "known_error": "On compounds of Ce, Yb and the actinides in our tests, it told rightly whether a magnet has a net moment or is an antiferromagnet in 29 of 41, and gave moments to 30 of 43 that have no magnetic order."}, "notes": ["The moments are spins alone, and a site's is that within a sphere whose radius is about 0.4 of its atom's shortest bond.", "r²SCAN leaves the 4f electron of trivalent Ce at the Fermi level, which can make an insulator a metal. A partly filled 4f shell has several states in r²SCAN, and a calculation can end in one that is up to 0.1 eV per atom above the lowest.", "r²SCAN can give a metal moments that are too large, or that the real one lacks, and can choose the wrong order.", "The moment on Ce is the spin alone, without the orbital moment, which opposes the spin and is usually larger."], "caution": "Some of these results are doubtful; see the notes after them.", "structure": {"cell": {"a": 7.161, "c": 3.859}, "sites": [["Ce", "1a", 0, 0, 0], ["Rh", "3j", 0.5329, 0.4671, 0], ["Rh", "3k", 0.1999, 0.8001, 0.5], ["Ge", "1c", "1/3", "2/3", 0], ["Ge", "3k", 0.801, 0.199, 0.5]], "relaxed_in": "r²SCAN", "starting_structure": "a calculated one from the Materials Project"}, "values": {"magnetic_order": "antiferromagnetic", "kind_of_order_is_decided_in_this_method": true, "net_moment_μB_per_formula_unit": 0.0, "site_moments_μB": {"Ce": [0.76, -0.76]}, "list_of_orders_from_another_structure_or_filling": [{"order": "the ground state's order (spins opposed in none of the Ce–Ce pairs at 3.85 Å and 2/3 at 7.16 Å)", "energy_meV_per_magnetic_atom": -47}, {"order": "spins opposed in all of the Ce–Ce pairs at 3.85 Å and 2/3 at 7.16 Å", "energy_meV_per_magnetic_atom": -46}, {"order": "spins opposed in all of the Ce–Ce pairs at 3.85 Å and none at 7.16 Å (0.5 μB on Ce)", "energy_meV_per_magnetic_atom": -10.0}, {"order": "parallel spins", "energy_meV_per_magnetic_atom": 0}]}, "measured": ["The measured magnetic order is ferromagnetic, by magnetisation measurements, on a single crystal, at low temperature (Shen et al., arXiv:1907.10470, 2019).", "A real order can be non-collinear, or repeat over a longer distance than any of the few arrangements that are calculated."], "ground_state": {"method": "r²SCAN", "program": "dft", "energy_above_hull_meV_per_atom": 0}, "notes_on_the_results": {"notes": ["By their coarse meshes of k-points, the list's energies can be several meV off.", "Spins are parallel out to 3.86 Å, and opposed in 2/3 of the Ce–Ce pairs at 7.16 Å and in none at 7.72 Å. The spins form alternating (100) layers, 6.2 Å apart.", "This is the lowest state found from five collinear starts. The list's distances and energies, per Ce, are from rougher runs with fewer k-points, on the structure to which parallel spins first relaxed. With the two compared states relaxed and with the full k-points, this state lies 4.1 meV per Ce below parallel spins.", "Parallel spins gain 36 meV per Ce by a distortion that changes the crystal's symmetry, to which an opposed order led, and the comparison allows for that. Much of that gain may come from another filling of the f orbitals, and not from the atoms' moves.", "In its magnetic order, a distortion shifts atoms by up to 0.01 Å, which is averaged out in the structure that is given.", "The list is from before parallel spins gained 36 meV per Ce, so its differences hold much of that gain, and aren't couplings of the spins."]}}